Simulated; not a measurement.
{"subject": "A step of wet etching: the Si–H bond of SiH(SiH₃)₂–H, attacked in water by HF, with no further water molecules", "context": "The cluster is a free molecule that stands for one site of silicon, with no lattice to hold it. The etchant is met in dilute HF. Clusters and etchants are crossed systematically, so this needn't be a workable etch, and one step's rate isn't a film's etch rate.", "cluster_smiles": "[SiH3][SiH:1]([SiH3])[H:2]", "etchant_smiles": "[FH:3]", "numbered_atoms": "1 is the centre, 2 leaves it, and 3 or an atom like it attacks. Protons on N, O, S and halogens are free to move, so the names are of the starting forms.", "total_charge": 0, "method": {"search": "A learned potential (OrbMol-v2), with a correction for the solvent that we fitted to DFT, searched at random for the complexes, intermediates and saddles, with protons passing directly or by way of the other molecules. It kept only paths on which the named etchant breaks the named bond, though a water may bind the centre too, and which leave the cluster's other bonds whole. So an attack by another of the molecules, on another bond or on a capping group may be faster. Most of that search ran on a quicker network that we taught to copy the potential, which then refined the lowest. All structures are closed shells, so no path by way of radicals, or of the solid's own electrons and holes, was searched.", "structures_and_vibrations": "B3LYP-D4 in PySCF, in a C-PCM continuum of water with SMD's radii (but at least 2 Å for metals), then converged the lowest candidates, followed each saddle downhill to both its ends by relaxations in short steps, and gave the vibrations, by differences of its forces. Its basis is def2-SVP on H to F, and def2-TZVP on heavier atoms without the main groups' f functions, with diffuse functions on N, chalcogens and halogens. Every structure, vibration and energy here is from DFT or beyond. ", "energies": "Final energies are single points by PySCF, in the def2-TZVPD basis with density fitting, in SMD's continuum of water at 25 °C, with SMD18's radii for Br and I and at least 2 Å for each metal. Elements past Kr have def2's scalar-relativistic core potentials, and there is no other relativity, no spin–orbit coupling and no counterpoise correction. The second continuum is C-PCM, with 1.2 times the van der Waals radii (1.32 Å for H, and at least 2.4 Å for metals) and no surface tensions. The values in a vacuum are on the same structures. There most ions with two or more negative charges don't bind their last electrons, which only the basis holds in. CCSD(T) is a composite estimate of its basis limit in a vacuum, with ωB97M-V's solvation energy added: Hartree–Fock in quadruple zeta, MP2's correlation extrapolated from triple and quadruple zeta (both by PySCF), and Psi4's DLPNO-CCSD(T) less its local MP2 in triple zeta, with its normal cut-offs, but for a tight one on pairs and looser ones on triples. The bases are jun-cc-pV(n+d)Z for H, B to F and Al to Cl, cc-pwCVnZ for the d block, and aug-cc-pwCVnZ less its highest diffuse shell for the heavier p block, with core potentials from Cu on. The d block's outer cores and the heavier p block's d shells are correlated, and other cores are frozen. On 14 small reactions of ours, the local approximation was 0.014 eV (0.6% of their mean size) from canonical CCSD(T) on average, and at most 0.04 eV (3%), and bound every complex a little too weakly.", "charges_and_bond_orders": "Charges, Wiberg's bond orders (both in intrinsic atomic orbitals) and frontier levels are ωB97M-V's in SMD. Atoms are numbered by their lines in that point's own structure, and angles are in degrees.", "free_energies": "A free energy adds to each method's energy the zero-point and thermal terms of a rigid rotor and harmonic oscillator, with Grimme's free-rotor entropy for soft modes, at 1 mol/L. Each state is the lowest arrangement that was found for it, with no symmetry number or entropy of conformers, so values are for one bond. Changes of conformer and of hydrogen bonds, the moves of protons away from an intermediate's centre or within the reactants' and products' complexes, and a metal's uptake of water are all taken to be fast.", "barriers_and_rates": "The barrier is the largest rise in free energy along the path, from the separate reactants, their complex, or any intermediate that is reached before that rise's top. B3LYP-D4, with estimated thermal terms, judges which minima off the path are so reached. But where such a minimum seemed deep enough to raise the barrier, and its way in lay within about 30 kJ/mol of that top, ωB97M-V at 25 °C settles it for all methods. Every method's barrier is along the path that is lowest by ωB97M-V, which needn't be its own lowest. Rates are Eyring's, with no tunnelling or recrossing. The continuum is that of pure water at 25 °C at every temperature, which is a rough stand-in for a hot or concentrated bath, and its own entropy is counted in the energy. Bringing molecules together costs a gas's entropy here, so a barrier from the separate reactants probably grows too fast with temperature, by roughly 15 kJ/mol in 100 K, and these rates give no reliable activation energy."}, "known_errors": "These calculations missed their check against measurements, in every method. On 31 measured rates of molecules in water, ωB97M-V's barriers are 13 kJ/mol (17%) off on average, which is over a hundredfold in rate. It orders 49 of 53 clearly different pairs of molecules' rates rightly, but its differences are about as far off as the measured ones are large. Against 19 etch rates of Si, Ge and their compounds, each taken as one site's barrier, it's 27 kJ/mol (30%) off, and orders only 16 of 21 clear pairs rightly, so it doesn't predict selectivities. Its 22 activation energies are 30 kJ/mol (51%) too low on average. No molecule tested an oxidation, fluoride's attack on Si, or any bond of Si or Ge but Si–O, and nothing tested HfO₂, ZrO₂, a low-k film or any III–V compound but AlN. For Si–Si and Si–H bonds, ωB97M-V's barriers are 4 kJ/mol (5%) off on average against five etch rates of silicon, in baths with no oxidant. In our own tests, three new searches in place of the one, with an earlier and less thorough way of following them up, moved 102 barriers by 4 kJ/mol (6%) on average, 13 of them by over 10, and by at most 26. Converging and vibrating the structures again in a triple-zeta basis on every atom moved 21 smaller cases' barriers by 1.2 kJ/mol (1.4%) on average, and by at most 4. The forces leave out the grid's response. Adding it, on a finer grid, moved 34 structures' free energies by 0.3 kJ/mol on average (0.4% of a typical barrier), and by at most 3.", "separate_reactants": {"about": "The zero of every level is the cluster alone at 1 mol/L, and the etchant together with its waters at 1 mol/L, each in the continuum.", "cluster": {"centre": "Si2", "centre's_charge": 0.2, "centre's_neighbours": [{"atoms": "Si2–H7", "group": "H, which leaves", "length_ang": 1.489, "bond_order": 0.96, "charge": -0.11}, {"atoms": "Si2–Si1", "group": "SiH₃", "length_ang": 2.347, "bond_order": 1.01, "charge": 0.4, "angle_from_the_leaving_atom": 110}, {"atoms": "Si2–Si3", "group": "SiH₃", "length_ang": 2.348, "bond_order": 1.01, "charge": 0.4, "angle_from_the_leaving_atom": 110}, {"atoms": "Si2–H8", "group": "H", "length_ang": 1.489, "bond_order": 0.96, "charge": -0.11, "angle_from_the_leaving_atom": 108}], "highest_filled_eV": -9.796, "lowest_empty_eV": 1.121}, "etchant_with_its_waters": {"molecules": "HF", "highest_filled_eV": -14.328}}, "mechanism": "direct: no adduct of the new group was found to lie on the path", "lowest_path_found": [{"point": "the reactants' complex", "molecules": "Si₃H₈ + HF", "free_energy_at_25_C_kJ_per_mol": {"ωB97M-V": 19.8, "PBE0-D3(BJ)": 18.1, "r²SCAN-D4": 19.4, "LC-ωPBE-D3(BJ)": 20.4, "CCSD(T)": 20.0, "ωB97M-V in C-PCM": 22.4}, "energy_without_thermal_terms_by_ωB97M-V_kJ_per_mol": -4.2, "centre": "Si2", "centre's_charge": 0.21, "centre's_neighbours": [{"atoms": "Si2–H4", "group": "H, which leaves", "length_ang": 1.488, "bond_order": 0.96, "charge": -0.11}, {"atoms": "Si2–Si1", "group": "SiH₃", "length_ang": 2.347, "bond_order": 1.01, "charge": 0.41, "angle_from_the_leaving_atom": 110}, {"atoms": "Si2–Si3", "group": "SiH₃", "length_ang": 2.347, "bond_order": 1.01, "charge": 0.41, "angle_from_the_leaving_atom": 110}, {"atoms": "Si2–H9", "group": "H", "length_ang": 1.495, "bond_order": 0.94, "charge": -0.14, "angle_from_the_leaving_atom": 107}], "imaginary_modes_counted_as_real_per_cm": ["35i"]}, {"point": "saddle 1", "what": "Between the two ends of its descents, Si2–F5 forms, Si2–H4 breaks and H13 moves from F5 to H4.", "unstable_mode_per_cm": "790i", "that_mode_mostly_changes": ["F5–H13"], "free_energy_at_25_C_kJ_per_mol": {"ωB97M-V": 169.2, "PBE0-D3(BJ)": 168.7, "r²SCAN-D4": 157.4, "LC-ωPBE-D3(BJ)": 171.4, "CCSD(T)": 183.0, "ωB97M-V in C-PCM": 172.4}, "energy_without_thermal_terms_by_ωB97M-V_kJ_per_mol": 138.2, "centre": "Si2", "centre's_charge": 0.48, "centre's_neighbours": [{"atoms": "Si2–H4", "group": "H₂, which leaves", "length_ang": 1.714, "bond_order": 0.37, "charge": -0.02}, {"atoms": "Si2–Si1", "group": "SiH₃", "length_ang": 2.339, "bond_order": 0.99, "charge": 0.44, "angle_from_the_leaving_atom": 114}, {"atoms": "Si2–Si3", "group": "SiH₃", "length_ang": 2.34, "bond_order": 0.99, "charge": 0.44, "angle_from_the_leaving_atom": 113}, {"atoms": "Si2–F5", "group": "F", "length_ang": 2.179, "bond_order": 0.16, "charge": -0.69, "hydrogen_bonds_accepted": 1, "angle_from_the_leaving_atom": 69}, {"atoms": "Si2–H9", "group": "H", "length_ang": 1.498, "bond_order": 0.89, "charge": -0.15, "angle_from_the_leaving_atom": 81}], "other_changing_bonds": [{"atoms": "H4–H13", "length_ang": 0.875, "bond_order": 0.51}, {"atoms": "F5–H13", "length_ang": 1.405, "bond_order": 0.18}]}, {"point": "the products' complex", "molecules": "Si₃H₇F + H₂", "free_energy_at_25_C_kJ_per_mol": {"ωB97M-V": -61.2, "PBE0-D3(BJ)": -52.3, "r²SCAN-D4": -64.2, "LC-ωPBE-D3(BJ)": -55.9, "CCSD(T)": -58.3, "ωB97M-V in C-PCM": -63.0}, "energy_without_thermal_terms_by_ωB97M-V_kJ_per_mol": -74.3, "centre": "Si2", "centre's_charge": 0.73, "centre's_neighbours": [{"atoms": "Si2–H4", "group": "H₂, which leaves", "length_ang": 3.39, "bond_order": 0, "charge": 0.01}, {"atoms": "Si2–Si1", "group": "SiH₃", "length_ang": 2.353, "bond_order": 0.97, "charge": 0.37}, {"atoms": "Si2–Si3", "group": "SiH₃", "length_ang": 2.354, "bond_order": 0.97, "charge": 0.37}, {"atoms": "Si2–F5", "group": "F", "length_ang": 1.65, "bond_order": 0.59, "charge": -0.6, "hydrogen_bonds_accepted": 0}, {"atoms": "Si2–H9", "group": "H", "length_ang": 1.485, "bond_order": 0.92, "charge": -0.14}]}], "barrier": {"at_25_C_kJ_per_mol": {"ωB97M-V": 169.2, "PBE0-D3(BJ)": 168.7, "r²SCAN-D4": 157.4, "LC-ωPBE-D3(BJ)": 171.4, "CCSD(T)": 183.0, "ωB97M-V in C-PCM": 172.4}, "range_over_the_methods_kJ_per_mol": 25.6, "that_range_as_percent_of_ωB97M-V's_barrier": 15, "by_ωB97M-V_it_runs": "from the separate reactants to saddle 1", "its_parts_by_ωB97M-V_kJ_per_mol": {"energy_in_a_vacuum": 142.2, "the_continuum": -3.9, "zero_point_energy": 1.5, "thermal_enthalpy": -2.2, "minus_T_times_entropy": 31.7}, "the_same_rise_by_the_structures'_B3LYP-D4_kJ_per_mol": 170.0}, "rates": [{"celsius": 25, "barrier_by_ωB97M-V_kJ_per_mol": 169.2, "log10_of_the_rate_per_second_with_1_mol_per_L_of_etchant": {"ωB97M-V": -16.9, "PBE0-D3(BJ)": -16.8, "r²SCAN-D4": -14.8, "LC-ωPBE-D3(BJ)": -17.2, "CCSD(T)": -19.3, "ωB97M-V in C-PCM": -17.4}, "log10_of_the_dilute_rate_constant_from_the_separate_reactants_by_ωB97M-V_L_per_mol_s": -16.9}, {"celsius": 80, "barrier_by_ωB97M-V_kJ_per_mol": 175.1, "log10_of_the_rate_per_second_with_1_mol_per_L_of_etchant": {"ωB97M-V": -13.0, "PBE0-D3(BJ)": -13.0, "r²SCAN-D4": -11.3, "LC-ωPBE-D3(BJ)": -13.4, "CCSD(T)": -15.1, "ωB97M-V in C-PCM": -13.5}}], "net_reaction": {"about": "That bond's reaction with the neutral reagent, between separate molecules in the continuum with no explicit water, each at 1 mol/L but for water, which is pure. Against eight measured equilibria, ωB97M-V's net reactions are 28 kJ/mol (109%) too favourable for the four in which HF replaces a borate's OH, and 6 (47%) off on average for the rest. Against the NBS tables (Wagman et al., J. Phys. Chem. Ref. Data 11, Suppl. 2, 1982), ωB97M-V in SMD hydrates a lone HF 14 kJ/mol (43%) too weakly, and a water 4 kJ/mol (16%) too strongly, which by itself makes the side with HF too high.", "smiles": "F + [SiH3][SiH2][SiH3] >> F[SiH]([SiH3])[SiH3] + [H][H]", "free_energy_at_25_C_kJ_per_mol": {"ωB97M-V": -73.3, "PBE0-D3(BJ)": -63.7, "r²SCAN-D4": -78.0, "LC-ωPBE-D3(BJ)": -67.9, "CCSD(T)": -70.8, "ωB97M-V in C-PCM": -77.9}, "energy_without_thermal_terms_by_ωB97M-V_kJ_per_mol": -69.1}, "starts_in_the_search": 20463, "series": ["Si–H, with H or SiH₃ on the centre, in which what changes is the number of SiH₃ groups on the centre", "MH–H with two M′H₃ groups, in which what changes is the elements M and M′", "SiH(SiH₃)₂–H with each etchant"], "structures_ang": {"the separate cluster": ["Si 0.111 -1.782 0.814", "Si -0.860 0.305 0.353", "Si 0.521 1.559 -1.073", "H 0.327 -2.533 -0.451", "H 1.427 -1.596 1.481", "H -0.759 -2.597 1.703", "H -2.189 0.105 -0.289", "H -1.071 1.049 1.626", "H -0.070 2.893 -1.359", "H 0.709 0.839 -2.360", "H 1.854 1.757 -0.445"], "the reactants' complex": ["Si 0.577 1.624 0.912", "Si -0.759 0.009 -0.145", "Si 0.129 -0.615 -2.226", "H -2.149 0.514 -0.305", "F -0.182 -2.181 3.258", "H 0.016 1.995 2.237", "H 0.657 2.845 0.068", "H 1.951 1.091 1.108", "H -0.830 -1.206 0.723", "H -0.706 -1.662 -2.871", "H 1.506 -1.147 -2.046", "H 0.190 0.567 -3.124", "H -0.399 -1.836 2.413"], "saddle 1": ["Si 1.498 -0.614 1.409", "Si -0.258 -0.561 -0.136", "Si -1.666 1.287 -0.414", "H 0.091 -1.376 -1.602", "F 1.138 0.579 -1.361", "H 1.034 -1.228 2.680", "H 1.972 0.767 1.664", "H 2.603 -1.429 0.844", "H -1.108 -1.777 0.068", "H -2.880 1.126 0.427", "H -0.945 2.521 -0.021", "H -2.065 1.370 -1.842", "H 0.588 -0.664 -1.715"], "the products' complex": ["Si -1.914 0.757 -0.007", "Si 0.263 0.516 -0.867", "Si 1.896 0.139 0.786", "H -0.389 -2.796 -0.547", "F 0.643 1.937 -1.614", "H -2.883 1.010 -1.106", "H -1.944 1.904 0.938", "H -2.304 -0.480 0.717", "H 0.319 -0.515 -1.934", "H 1.918 1.288 1.727", "H 1.562 -1.098 1.537", "H 3.241 -0.009 0.170", "H -0.409 -2.652 0.200"]}, "run_times": ["search by a learned potential (OrbMol-v2) plus a model of solvation, 3 runs (11 to 13 atoms): 21 to 867 s each on 16 vCPUs (AMD EPYC).", "convergence of saddles, with the descents to their ends, by B3LYP-D4 in C-PCM water, in PySCF (13 atoms): 213 s on 4 vCPUs (AMD EPYC).", "relaxation of the lowest candidates by B3LYP-D4 in C-PCM water, in PySCF, 6 runs (2 to 13 atoms): 12 to 184 s each on 4 vCPUs (AMD EPYC).", "vibrations by B3LYP-D4 in C-PCM water, in PySCF, 7 runs (2 to 13 atoms): 4 to 313 s each on 4 vCPUs (AMD EPYC, Intel Xeon).", "search by a learned potential (OrbMol-v2) plus a model of solvation, 2 runs (2 atoms): 11 to 13 s each on 4 vCPUs (AMD EPYC).", "def2-TZVPD single points in PySCF, in four functionals in SMD water, and in ωB97M-V also in C-PCM and a vacuum, 7 runs (2 to 13 atoms): 5 to 129 s each on 4 vCPUs (AMD EPYC, Intel Xeon)."]}